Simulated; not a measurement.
{"formula": "CrW3(PO4)6", "space_group": "P1", "property": "surface energy and band edges", "of": {"face": "(0 0 1)", "terminations": ["1.5 O (out of 2 O), with Cr at 0.15 Å beneath it as cut", "0.5 O (out of 2 O), with O at 0.17 Å and 3 O at 1.04 Å beneath it as cut"]}, "method": {"name": "r²SCAN+U (U = 1 eV on Cr and 3 eV on W) on a slab", "program": "dft"}, "notes": ["The cut shares one plane's atoms unevenly between the two sides, and a face that ends in a whole plane can have very different values.", "The cut breaks 4.8 Cr–O (1.97 to 1.98 Å), 2.4 P–O (1.54 to 1.58 Å) and 2.4 W–O (1.99 Å) bonds per nm², for the two new faces together.", "The slab's two sides differ, so its energy and stress are their means, and any pair of numbers is in the order of the terminations.", "With a U, the d or f electrons at a face may have several states, and no other was sought.", "The slab is bare and stoichiometric. A learned potential (PET-OMat) chose its cut.", "The values leave out spin–orbit coupling.", "The remaining notes are on the crystal's structure and ground state.", "The gap in r²SCAN+U may be too narrow, but a U on Mo or W can also open a gap in a crystal that is really a metal.", "The magnetic orders were compared without spin–orbit coupling, which is strong on W, and can change which is lowest.", "r²SCAN+U can choose the wrong magnetic order, or give one to a crystal that really has none.", "With a U, an order of the d orbitals can distort a crystal far more than it really does."], "caution": "Some of these results are doubtful; see the notes after them.", "values": {"mean_surface_energy_J_per_m2": null, "ionisation_energy_eV": null, "electron_affinity_eV": null}, "structure": {"cell": {"a": 8.52, "b": 8.533, "c": 8.801, "alpha": 118.65, "beta": 90.06, "gamma": 119.77}, "sites": [["Cr", "1a", 0, 0, 0], ["W", "1a", 0.2103, 0.4232, 0.6429], ["W", "1a", 0.5, 0.9943, 0.4913], ["W", "1a", 0.7097, 0.4153, 0.1318], ["P", "1a", 0.1105, 0.4858, 0.3058], ["P", "1a", 0.3132, 0.2016, 0.8145], ["P", "1a", 0.3817, 0.2027, 0.3092], ["P", "1a", 0.6095, 0.9272, 0.8234], ["P", "1a", 0.8245, 0.9279, 0.3133], ["P", "1a", 0.8854, 0.4957, 0.8136], ["O", "1a", 0.0776, 0.5221, 0.7887], ["O", "1a", 0.1158, 0.3121, 0.1468], ["O", "1a", 0.139, 0.4957, 0.482], ["O", "1a", 0.1559, 0.0403, 0.8404], ["O", "1a", 0.2063, 0.0401, 0.148], ["O", "1a", 0.2618, 0.7043, 0.3382], ["O", "1a", 0.2823, 0.3613, 0.8091], ["O", "1a", 0.3454, 0.3297, 0.486], ["O", "1a", 0.3513, 0.0865, 0.6384], ["O", "1a", 0.4457, 0.0781, 0.3436], ["O", "1a", 0.4509, 0.7095, 0.7894], ["O", "1a", 0.5037, 0.3524, 0.9763], ["O", "1a", 0.5515, 0.3752, 0.2939], ["O", "1a", 0.5572, 0.9273, 0.6521], ["O", "1a", 0.5962, 0.0983, 0.9869], ["O", "1a", 0.6295, 0.8829, 0.3362], ["O", "1a", 0.7349, 0.2897, 0.6324], ["O", "1a", 0.7999, 0.9624, 0.845], ["O", "1a", 0.82, 0.7292, 0.2729], ["O", "1a", 0.8491, 0.9675, 0.1635], ["O", "1a", 0.8594, 0.4508, 0.9636], ["O", "1a", 0.8855, 0.6847, 0.8494], ["O", "1a", 0.9148, 0.4582, 0.2689], ["O", "1a", 0.9809, 0.1212, 0.4985]], "relaxed_in": "r²SCAN+U (U = 1 eV on Cr and 3 eV on W)", "starting_structure": "a calculated one from the Materials Project", "slab": {"atoms": 204, "thickness_A": 22.0, "surface_cell": {"a": 8.56, "b": 14.75, "gamma": 89.9}}}, "ground_state": {"method": "r²SCAN+U", "program": "dft", "energy_above_hull_meV_per_atom": 4, "magnetic_order": "ferrimagnetic", "kind_of_order_is_decided_in_this_method": false}, "notes_on_the_results": {"notes": ["Those differ slightly, which adds to the error of any difference between the runs, and can by itself fail a check.", "As cut, the slab has an electric field inside, from a polar cut or from charge that passes between its sides, and it wasn't relaxed. Another termination of this face needn't have one. Such a field tilts a slab's levels, and makes its energy depend on its thickness. So its figures are unreliable, and none is given as a value.", "The remaining notes are on the crystal's structure and ground state.", "The crystal's relaxation began in space group R3 with 34 atoms in the primitive cell, and didn't keep that symmetry.", "The magnetic order is undecided, since the lowest states are too close to rank with confidence."], "on_the_method": {"known_error": "None applies, since it gives no value."}}, "run_times": {"this_property": ["The learned potential PET-OMat, first guess at the structure, which DFT may not use (68 atoms): 19 s on 4 vCPUs (Intel Xeon).", "The learned potential PET-OMat, screening and relaxations of candidate slabs, 9 runs: from 11 s (at most 96 atoms) to 17 min (at most 200 atoms, 6 faces) on 16 vCPUs (AMD EPYC), summing to 52 min.", "r²SCAN+U single point, 17 runs (spin-polarised): from 49 s (68 atoms, 18 k-points) to 39 min (204 atoms, 6 k-points, cell with vacuum) on 16 vCPUs (Intel Xeon), summing to 3.9 h.", "r²SCAN+U single point, 11 runs (spin-polarised): from 4.0 min (68 atoms, 252 k-points) to 1.7 h (204 atoms, 28 k-points, cell with vacuum) on 32 vCPUs, summing to 7.5 h.", "r²SCAN+U relaxation in a fixed cell, 6 runs (spin-polarised): from 4.9 min (68 atoms, 24 k-points, 8 steps) to 15 min (68 atoms, 25 k-points, cell with vacuum, 7 steps) on 16 vCPUs (Intel Xeon), summing to 60 min.", "r²SCAN+U relaxation in a fixed cell, 2 runs (spin-polarised): 23 min (68 atoms, 245 k-points, 10 steps) and 54 min (136 atoms, 25 k-points, cell with vacuum, 17 steps) on 32 vCPUs (Intel Xeon).", "r²SCAN+U single point, out of memory (204 atoms, 28 k-points, spin-polarised, cell with vacuum): 1.8 min on 32 vCPUs (Intel Xeon).", "r²SCAN+U single point (136 atoms, 9 k-points, spin-polarised, cell with vacuum): 59 min on 32 vCPUs (Intel Xeon).", "r²SCAN+U single point with band energies (136 atoms, 49 k-points, bands at 20 k-points, spin-polarised, cell with vacuum): 18 min on 32 vCPUs (Intel Xeon).", "r²SCAN+U single point with band energies (34 atoms, 3×3×3 k-mesh, bands at 1 k-point, spin-polarised): 43 s on 16 vCPUs (Intel Xeon).", "HSE06 single point with band energies, 2 runs (34 atoms, 3×3×3 k-mesh, bands at 2 k-points, spin-polarised): 2.2 to 3.3 min each on 32 vCPUs (Intel Xeon).", "PBEsol+U single point, 2 runs (34 atoms, 8 k-points, spin-polarised): 26 to 28 s each on 4 vCPUs (Intel Xeon 6975P-C).", "PBEsol+U search for the lowest filling of the orbitals (34 atoms, 8 k-points, spin-polarised, light settings): 34 s on 16 vCPUs (AMD EPYC).", "HSE06 single point, unfinished (68 atoms, 9 k-points, spin-polarised, cell with vacuum): 20 h on 16 vCPUs (Intel Xeon).", "Together these used 737 vCPU-hours.", "These runs were for 8 cuts of its faces together."]}}